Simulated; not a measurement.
{"formula": "Sc2MgZr", "space_group": "R3m", "property": "orbital make-up of the electronic states", "method": {"name": "r²SCAN, with Löwdin's projections of the states", "program": "our DFT code", "known_error": "In our tests on 61 crystals, our DFT code and VASP agreed within 0.05 eV on a centre and 1 point on a share nine times in ten, but another choice of orbitals often changes a share by 10 to 60% of itself, and typically moves a centre by 0.1 eV, or by 0.3 for an early metal's d and 0.7 for a metal's p."}, "notes": ["Our DFT code projects the states on free atoms' orbitals, made orthogonal by Löwdin's method, and our own script averages over energy, so counts and shares are approximate.", "A shell's centre is the mean energy of the middle 80% of its filled states, over all its element's atoms, and its marks are the means around their 10% and 90% points. Its count includes its share of the bonds, so a formally empty shell has one too.", "Energies are from the Fermi level, and states are counted down to −17 eV. A shell may have gaps between its marks, so its centre is a mean and needn't be a level. Weight in a distant band can pull a mark far out, and the centre too.", "Densities of states are of both spins, and are converged to about 5%, except beside narrow peaks and in dips. Those at the Fermi level are averaged over about 0.1 eV, so beside a steep edge they take in its tail.", "The rest of the states lies in shells that aren't named, such as most elements' outer s, or in no orbital, as between the atoms. Most metals' empty p shells aren't projected on, so their neighbours' counts and shares take in part of that weight.", "The d shell of Sc is wide enough to take in part of the neighbours' states, so its weight in the filled states and at the Fermi level can be too high."], "caution": "The crystal's structure or ground state is in some doubt; see the notes after the results.", "structure": {"cell": {"a": 3.241, "c": 31.798}, "sites": [["Sc", "3a", 0, 0, 0], ["Sc", "3a", 0, 0, 0.172], ["Mg", "3a", 0, 0, 0.4194], ["Zr", "3a", 0, 0, 0.5858]], "relaxed_in": "r²SCAN", "starting_structure": "a calculated one from the Alexandria database"}, "values": {"filled_shells": {"Sc 3d": {"electrons_per_atom": 1.9, "centre_eV": -1.04, "lower_mark_eV": -2.4, "upper_mark_eV": -0.2}, "Zr 4d": {"electrons_per_atom": 3.2, "centre_eV": -1.27, "lower_mark_eV": -2.3, "upper_mark_eV": -0.3}}, "states_at_the_fermi_level_per_eV_per_atom": 0.83, "mean_states_per_eV_per_atom_in_ranges_from_the_fermi_level": {"−1.5 to 0 eV": 1.0, "−0.3 to 0 eV": 0.95, "0 to 0.3 eV": 1.3, "0 to 1.5 eV": 1.32}, "shares_at_the_fermi_level_percent": {"Sc 3d": 52, "Zr 4d": 23, "the rest": 25}, "states_at_the_fermi_level_per_eV_per_atom_of_its_element": {"Sc 3d": 0.86, "Zr 4d": 0.77}}, "ground_state": {"method": "r²SCAN", "program": "our DFT code", "energy_above_hull_meV_per_atom": 68, "magnetic_order": "ferrimagnetic", "kind_of_order_is_decided_in_this_method": false}, "notes_on_the_results": {"notes": ["Within 1.5 eV of the Fermi level the density of states, per eV and atom and averaged over about 0.1 eV, is highest (1.71) at +1.10 eV. Within 1.5 eV of the Fermi level it is lowest (0.80) at −1.15 eV.", "The remaining notes are on the crystal's structure and ground state.", "Another structure of this formula, one from OQMD in space group P4/mmm, lies 68 meV per atom below the crystal.", "DFT often gives a metal weak moments that the real one lacks, so this one's may not be real."]}, "run_times": {"this_property": ["Our DFT code, r²SCAN single point with density of states, 2 runs (4 atoms, 13×13×13 k-mesh, 23×23×23 k-mesh for the density of states, spin-polarised): 4.0 to 5.9 min each on 16 vCPUs (Intel Xeon)."]}}